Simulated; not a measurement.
{"formula": "U2Fe3Ge", "space_group": "P6_3/mmc", "property": "phonon-limited electrical resistivity", "method": {"name": "An attempt at harmonic phonons and their coupling to each spin's electrons by linear response in PBEsol, without spin–orbit coupling", "program": "dft", "known_error": "It leaves out magnons and disorder of the spins, and in our tests it gave 0.24 to 0.79 times the measured resistivities of seven magnets that are ordered at 300 K, and Fe's current a polarisation of 21%, against 77% measured in a film (arXiv:2412.20531), but no crystal in those tests has f electrons among its bands."}, "notes": ["It's in PBEsol since we don't run r²SCAN's linear response on magnets.", "The remaining notes are on the crystal's structure and ground state.", "r²SCAN puts the magnetic metals Cr, Fe and Co too low in energy beside many of their compounds, so one that has been made can seem unstable, most of all where that element is among its competing phases.", "A partly filled 5f shell has several states in r²SCAN, and a calculation can end in one that is up to 0.1 eV per atom above the lowest, with another gap and another ranking of the magnetic orders. In our tests, r²SCAN's volumes for metals with moments on uranium ran from 4% too small to 7% too large.", "DFT can miss strong correlation in the 5f bands of uranium, so the real states at the Fermi level may be quite different.", "r²SCAN can give a metal moments that are too large, or that the real one lacks, and can choose the wrong order."], "caution": "Some of these results are doubtful; see the notes after them.", "structure": {"cell": {"a": 5.193, "c": 8.04}, "sites": [["U", "4f", "1/3", "2/3", 0.0836], ["Fe", "6h", 0.8282, 0.6564, 0.25], ["Ge", "2a", 0, 0, 0]], "relaxed_in": "r²SCAN", "starting_structure": "a calculated one from the Materials Project"}, "values": {"resistivity_300K_microohm_cm": null}, "ground_state": {"method": "r²SCAN", "program": "dft", "energy_above_hull_meV_per_atom": 11, "magnetic_order": "ferrimagnetic"}, "notes_on_the_results": {"notes": ["No value is given. PBEsol loses or turns 65% of its moments, so the response would be of another state than the ground state's. Either state may be the real one. PBEsol treats the f electrons of U as ordinary band electrons, which is wrong where they are nearly localised.", "In PBEsol it has an imaginary harmonic phonon, of 4.9i meV at q = (0.33, 0, 0) in the reciprocal axes of the cell that is given. In this magnetic order the crystal may distort, or be held by its atoms' own motion, or the functional may be wrong. A mode this small can also come from too few k-points. In that phonon, Fe has 81% of the atoms' mean square displacement and U 13%. That displacement is 100% in the plane of a and b. Of the mean square motion between Fe and its nearest neighbours (Fe and Ge), 2% is along the bonds and the rest across them. The run stops at the first phonon past about 2.5i meV, so any that it hadn't reached may be more strongly imaginary.", "The run wasn't on the structure given, but on the one to which it relaxes again in PBEsol.", "The remaining notes are on the crystal's structure and ground state.", "The ground state's moments on uranium are the spins alone, without the orbital moments that spin–orbit coupling brings. The real moments on uranium, and their order, may be quite different, and in many such metals they vanish."]}, "run_times": {"this_property": ["PBEsol single point, 2 runs (12 atoms, spin-polarised): 13 s (75 k-points) and 55 s (700 k-points) on 4 vCPUs (Intel Xeon).", "PBEsol relaxation (12 atoms, 245 k-points, spin-polarised, 9 steps): 1.8 min on 16 vCPUs (Intel Xeon).", "PBEsol DFPT electron–phonon coupling with its ground state and Boltzmann resistivity, stopped early after an imaginary phonon (12 atoms, 144 k-points, 18-point q-mesh, spin-polarised): 17 min on 60 vCPUs (Intel Xeon).", "Together these used 17 vCPU-hours."]}}